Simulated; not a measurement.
{"material": "HfRh₃ on GaP(001)", "family": "metallic compounds on III–V and II–VI semiconductors", "design": {"semiconductor": "GaP", "face": "(001)", "contact": "HfRh3"}, "name": "HfRh₃ on GaP(001)", "semiconductor": "GaP", "semiconductor_face": "(001)", "contact": "HfRh3", "contact_structure": "relaxed from COD 1537856", "contact_space_group": "Pm-3m", "spin": "none, so any magnetic order is left out", "terminating_element": null, "segregated_element": null, "method": "Periodic cells of alternating semiconductor and contact, each with two interfaces and its own orientation of the contact, which takes the strain. The learned potential PET-MAD chose each cell's endings and arrangement. Our DFT code then relaxed all but the semiconductor's middle in r²SCAN (PAW, 480 eV). A barrier joins r²SCAN's Fermi level to the bulk's HSE06 band edges through the electrostatic potential in that middle, with spin–orbit coupling in the valence edge. It and the interface energy are means of the cell's two interfaces. The interface energy is against the bulk semiconductor and the strained contact, whose strain energy is the learned potential's, at the chemical potentials given, which are in the middle of any range that is left free, and against the pure element for any added atoms. That with no reservoir has each cell at the potentials that favour it least, of those that the two crystals allow. A relaxation has settled once its forces are under 0.12 eV/Å and the next step promises under 0.03 eV, or once they are under 0.35 eV/Å and two steps have gained under 0.03 eV.", "check_against_measurements": {"summary": "This method failed its comparison with measurements on such contacts. Against 47 published barriers of cleanly laid contacts on III–V crystals, nearly all pure metals and two on an antimony-covered face, it was 0.30 eV off (root mean square), and 0.19 eV too low on average. The difference between two contacts on one crystal was 0.22 eV off, which is worse than the 0.17 eV of predicting none, though the difference between two semiconductors under one metal did beat that. These compounds, the ordered alloys and interface energies are unchecked. So these values are this method's, and aren't known to be a real contact's.", "properties": {}}, "notes": ["every interface is clean and at 0 K; the search lets the outer 3 to 4 Å of each crystal mix, which for a reactive metal can take up most or all of the contact, as that may be only 11 Å thick", "the search is short and can miss the lowest arrangement, and the barriers have no image lowering or band bending", "the k-mesh is shifted to leave out the zone's centre, so states at a band's very edge aren't sampled; a negative barrier means that the Fermi level lies in the band, and its size is rough", "VASP supplied the band edges' small steps from the k-mesh to the true extrema, and the spin–orbit shift"], "caution": "Some of these results are doubtful; see the notes after them.", "electron_barrier_eV": 1.18, "hole_barrier_eV": 1.05, "hse06_band_gap_eV": 2.23, "interface_energy_J_per_m2": 0.09, "interface_energy_with_no_reservoir_J_per_m2": 0.46, "values_are": "means over the cells", "cells_without_a_result": 0, "barrier_standard_error_eV": 0.16, "barrier_standard_error_is": "from these cells' scatter", "chemical_potentials_against_the_elements_eV": {"Ga": -0.53, "P": -0.53, "Hf": -1.56, "Rh": -0.52}, "cells": [{"contact_face": "(100)", "contact_strains_percent": [-1.6, -1.6], "area_angstrom2": 59.4, "formula": "Ga32Hf16P36Rh48", "electron_barrier_eV": 1.02, "hole_barrier_eV": 1.21, "interface_energy_J_per_m2": 0.04, "k_mesh": [4, 4, 1], "largest_force_eV_per_angstrom": 0.043, "relaxation_settled": true, "thickest_mixed_layer_angstrom": 0.0, "contact_atoms": 64, "contact_atoms_over_3.6_angstrom_from_the_semiconductors": 44, "structure_from_the_learned_potential": {"lattice_angstrom": [[7.707, 0.0, 0.0], [0.0, 7.707, 0.0], [1.926, 0.007, 38.851]], "species": ["Rh", "Rh", "Rh", "Rh", "Hf", "Hf", "Hf", "Hf", "Rh", "Rh", "Rh", "Rh", "Rh", "Rh", "Rh", "Rh", "P", "P", "P", "P", "Ga", "Ga", "Ga", "Ga", "P", "P", "P", "P", "Ga", "Ga", "Ga", "Ga", "P", "P", "P", "P", "Ga", "Ga", "Ga", "Ga", "P", "P", "P", "P", "Ga", "Ga", "Ga", "Ga", "P", "P", "P", "P", "Ga", "Ga", "Ga", "Ga", "P", "P", "P", "P", "Ga", "Ga", "Ga", "Ga", "P", "P", "P", "P", "Ga", "Ga", "Ga", "Ga", "P", "P", "P", "P", "Ga", "Ga", "Ga", "Ga", "P", "P", "P", "P", "Rh", "Rh", "Rh", "Rh", "Hf", "Hf", "Hf", "Hf", "Rh", "Rh", "Rh", "Rh", "Rh", "Rh", "Rh", "Rh", "Hf", "Hf", "Hf", "Hf", "Rh", "Rh", "Rh", "Rh", "Rh", "Rh", "Rh", "Rh", "Rh", "Rh", "Rh", "Rh", "Hf", "Hf", "Hf", "Hf", "Rh", "Rh", "Rh", "Rh", "Rh", "Rh", "Rh", "Rh", "Rh", "Rh", "Rh", "Rh"], "cartesian_positions_angstrom": [[3.857, 1.919, -13.585], [0.004, 5.773, -13.585], [3.857, 5.773, -13.585], [0.004, 1.919, -13.585], [5.783, 3.847, -13.552], [1.929, 7.701, -13.552], [1.929, 3.847, -13.552], [5.783, 7.701, -13.552], [3.858, 3.844, -11.527], [0.004, 7.697, -11.527], [0.004, 3.844, -11.527], [3.858, 7.697, -11.527], [5.784, 1.917, -11.485], [5.784, 5.771, -11.485], [1.931, 1.917, -11.485], [1.931, 5.771, -11.485], [3.856, 1.917, -10.297], [0.002, 5.77, -10.297], [3.856, 5.77, -10.297], [0.002, 1.917, -10.297], [5.783, 1.928, -8.828], [1.929, 1.928, -8.828], [1.929, 5.781, -8.828], [5.783, 5.781, -8.828], [5.782, 3.854, -7.49], [1.926, 7.707, -7.491], [1.926, 3.854, -7.49], [5.782, 0.0, -7.49], [3.855, 3.855, -6.124], [3.855, 0.001, -6.124], [0.001, 3.855, -6.123], [0.001, 0.001, -6.123], [3.854, 5.781, -4.769], [3.854, 1.927, -4.769], [0.0, 5.781, -4.769], [0.0, 1.927, -4.769], [5.781, 1.927, -3.406], [5.781, 5.781, -3.406], [1.927, 1.927, -3.406], [1.927, 5.781, -3.406], [5.781, 3.854, -2.044], [5.781, 0.0, -2.044], [1.927, 3.854, -2.044], [1.927, 0.0, -2.044], [0.0, 0.0, -0.681], [0.0, 3.854, -0.681], [3.854, 0.0, -0.681], [3.854, 3.854, -0.681], [0.0, 1.927, 0.681], [0.0, 5.781, 0.681], [3.854, 1.927, 0.681], [3.854, 5.781, 0.681], [1.927, 5.781, 2.044], [1.927, 1.927, 2.044], [5.781, 5.781, 2.044], [5.781, 1.927, 2.044], [1.927, 0.0, 3.406], [1.927, 3.854, 3.406], [5.781, 0.0, 3.406], [5.781, 3.854, 3.406], [3.854, 3.854, 4.769], [3.854, 0.0, 4.769], [7.708, 3.854, 4.769], [7.708, 0.0, 4.769], [3.854, 5.78, 6.135], [3.854, 1.926, 6.135], [7.706, 5.78, 6.135], [7.706, 1.926, 6.135], [1.926, 5.78, 7.488], [5.78, 5.781, 7.49], [1.926, 1.926, 7.489], [5.78, 1.927, 7.49], [1.927, 7.706, 8.858], [1.927, 3.853, 8.858], [5.781, 3.853, 8.859], [5.78, 7.706, 8.859], [0.001, 7.705, 10.206], [3.854, 7.704, 10.206], [0.001, 3.851, 10.206], [3.854, 3.851, 10.206], [7.707, 5.775, 11.651], [3.853, 1.922, 11.651], [3.853, 5.775, 11.652], [7.707, 1.922, 11.652], [1.927, 1.922, 13.248], [1.927, 5.775, 13.248], [5.781, 5.775, 13.248], [5.781, 1.922, 13.248], [3.854, 7.703, 13.509], [0.0, 7.702, 13.509], [0.001, 3.849, 13.509], [3.854, 3.848, 13.509], [0.002, 1.921, 15.326], [3.856, 5.775, 15.326], [3.856, 1.921, 15.327], [0.002, 5.775, 15.327], [1.928, 7.702, 15.335], [5.782, 3.848, 15.335], [5.782, 7.702, 15.336], [1.928, 3.848, 15.336], [-0.0, 3.851, 17.352], [-0.0, 7.705, 17.352], [3.854, 3.851, 17.352], [3.853, 7.705, 17.352], [1.929, 5.777, 17.328], [1.929, 1.923, 17.328], [5.782, 5.777, 17.328], [5.782, 1.923, 17.328], [1.929, 3.849, 19.319], [1.929, 7.703, 19.319], [5.783, 3.849, 19.319], [5.783, 7.703, 19.319], [0.003, 5.777, 19.323], [0.003, 1.923, 19.323], [3.857, 5.777, 19.323], [3.857, 1.923, 19.323], [0.0, 3.852, 21.314], [0.0, 7.706, 21.313], [3.854, 3.852, 21.313], [3.854, 7.706, 21.314], [1.929, 5.778, 21.31], [1.929, 1.924, 21.31], [5.783, 5.778, 21.31], [5.783, 1.924, 21.31], [1.929, 3.851, 23.291], [1.929, 7.704, 23.291], [5.783, 3.851, 23.291], [5.783, 7.704, 23.291], [0.003, 5.778, 23.299], [0.003, 1.924, 23.299], [3.857, 5.778, 23.299], [3.857, 1.924, 23.299]]}, "structure_relaxed_in_r2scan": {"lattice_angstrom": [[7.707, 0.0, 0.0], [0.0, 7.707, 0.0], [1.924, 0.004, 38.821]], "species": ["Rh", "Rh", "Rh", "Rh", "Hf", "Hf", "Hf", "Hf", "Rh", "Rh", "Rh", "Rh", "Rh", "Rh", "Rh", "Rh", "P", "P", "P", "P", "Ga", "Ga", "Ga", "Ga", "P", "P", "P", "P", "Ga", "Ga", "Ga", "Ga", "P", "P", "P", "P", "Ga", "Ga", "Ga", "Ga", "P", "P", "P", "P", "Ga", "Ga", "Ga", "Ga", "P", "P", "P", "P", "Ga", "Ga", "Ga", "Ga", "P", "P", "P", "P", "Ga", "Ga", "Ga", "Ga", "P", "P", "P", "P", "Ga", "Ga", "Ga", "Ga", "P", "P", "P", "P", "Ga", "Ga", "Ga", "Ga", "P", "P", "P", "P", "Rh", "Rh", "Rh", "Rh", "Hf", "Hf", "Hf", "Hf", "Rh", "Rh", "Rh", "Rh", "Rh", "Rh", "Rh", "Rh", "Hf", "Hf", "Hf", "Hf", "Rh", "Rh", "Rh", "Rh", "Rh", "Rh", "Rh", "Rh", "Rh", "Rh", "Rh", "Rh", "Hf", "Hf", "Hf", "Hf", "Rh", "Rh", "Rh", "Rh", "Rh", "Rh", "Rh", "Rh", "Rh", "Rh", "Rh", "Rh"], "cartesian_positions_angstrom": [[3.857, 1.921, -13.562], [0.004, 5.774, -13.562], [3.857, 5.774, -13.562], [0.004, 1.921, -13.562], [5.784, 3.848, -13.534], [1.93, 7.701, -13.534], [1.93, 3.848, -13.534], [5.784, 7.701, -13.534], [3.857, 3.848, -11.548], [0.003, 7.702, -11.548], [0.003, 3.848, -11.548], [3.857, 7.702, -11.548], [5.784, 1.921, -11.491], [5.784, 5.775, -11.491], [1.93, 1.921, -11.491], [1.93, 5.775, -11.491], [3.857, 1.921, -10.308], [0.003, 5.774, -10.308], [3.857, 5.774, -10.308], [0.003, 1.921, -10.308], [5.784, 1.926, -8.846], [1.93, 1.926, -8.846], [1.93, 5.78, -8.846], [5.784, 5.78, -8.846], [5.782, 3.853, -7.501], [1.928, 7.707, -7.501], [1.928, 3.853, -7.501], [5.782, -0.0, -7.501], [3.855, 3.854, -6.135], [3.855, -0.0, -6.135], [0.001, 3.854, -6.134], [0.001, -0.0, -6.134], [3.854, 5.781, -4.769], [3.854, 1.927, -4.769], [0.0, 5.781, -4.769], [0.0, 1.927, -4.769], [5.781, 1.927, -3.406], [5.781, 5.781, -3.406], [1.927, 1.927, -3.406], [1.927, 5.781, -3.406], [5.781, 3.854, -2.044], [5.781, 0.0, -2.044], [1.927, 3.854, -2.044], [1.927, 0.0, -2.044], [0.0, 0.0, -0.681], [0.0, 3.854, -0.681], [3.854, 0.0, -0.681], [3.854, 3.854, -0.681], [0.0, 1.927, 0.681], [0.0, 5.781, 0.681], [3.854, 1.927, 0.681], [3.854, 5.781, 0.681], [1.927, 5.781, 2.044], [1.927, 1.927, 2.044], [5.781, 5.781, 2.044], [5.781, 1.927, 2.044], [1.927, 0.0, 3.406], [1.927, 3.854, 3.406], [5.781, 0.0, 3.406], [5.781, 3.854, 3.406], [3.854, 3.854, 4.769], [3.854, 0.0, 4.769], [7.708, 3.854, 4.769], [7.708, 0.0, 4.769], [3.853, 5.78, 6.136], [3.854, 1.927, 6.136], [7.706, 5.78, 6.136], [7.706, 1.927, 6.136], [1.926, 5.78, 7.506], [5.78, 5.78, 7.507], [1.926, 1.926, 7.506], [5.78, 1.926, 7.508], [1.926, 7.706, 8.872], [1.926, 3.853, 8.872], [5.779, 3.853, 8.874], [5.779, 7.706, 8.874], [-0.001, 7.705, 10.23], [3.852, 7.705, 10.23], [-0.001, 3.852, 10.23], [3.852, 3.852, 10.23], [7.707, 5.778, 11.66], [3.853, 1.925, 11.66], [3.853, 5.778, 11.66], [7.707, 1.925, 11.66], [1.926, 1.924, 13.227], [1.926, 5.778, 13.227], [5.78, 5.778, 13.227], [5.78, 1.924, 13.227], [3.853, 7.705, 13.518], [-0.0, 7.705, 13.518], [-0.0, 3.851, 13.518], [3.853, 3.851, 13.518], [-0.0, 1.924, 15.314], [3.854, 5.778, 15.314], [3.854, 1.924, 15.314], [-0.0, 5.778, 15.314], [1.927, 7.705, 15.335], [5.78, 3.851, 15.335], [5.78, 7.705, 15.335], [1.927, 3.851, 15.335], [-0.0, 3.851, 17.351], [-0.0, 7.705, 17.351], [3.854, 3.851, 17.351], [3.854, 7.705, 17.351], [1.927, 5.778, 17.321], [1.927, 1.924, 17.321], [5.781, 5.778, 17.321], [5.781, 1.924, 17.321], [1.927, 3.851, 19.318], [1.927, 7.705, 19.318], [5.781, 3.851, 19.318], [5.781, 7.705, 19.318], [0.0, 5.778, 19.312], [0.0, 1.924, 19.312], [3.854, 5.778, 19.312], [3.854, 1.924, 19.312], [0.0, 3.851, 21.302], [0.0, 7.705, 21.302], [3.854, 3.851, 21.302], [3.854, 7.705, 21.302], [1.927, 5.778, 21.302], [1.927, 1.924, 21.302], [5.781, 5.778, 21.302], [5.781, 1.924, 21.302], [1.927, 3.851, 23.29], [1.927, 7.705, 23.29], [5.781, 3.851, 23.29], [5.781, 7.705, 23.29], [0.0, 5.778, 23.284], [0.0, 1.924, 23.284], [3.854, 5.778, 23.284], [3.854, 1.924, 23.284]]}}, {"contact_face": "(100)", "contact_strains_percent": [-1.6, -1.6], "area_angstrom2": 74.3, "formula": "Ga45Hf16P51Rh50", "electron_barrier_eV": 1.34, "hole_barrier_eV": 0.89, "interface_energy_J_per_m2": 0.15, "k_mesh": [4, 4, 1], "largest_force_eV_per_angstrom": 0.064, "relaxation_settled": true, "thickest_mixed_layer_angstrom": 2.4, "contact_atoms": 66, "contact_atoms_over_3.6_angstrom_from_the_semiconductors": 31, "structure_from_the_learned_potential": {"lattice_angstrom": [[3.854, 7.707, 0.0], [-7.707, 3.854, 0.0], [1.375, 1.143, 38.86]], "species": ["Rh", "Rh", "Hf", "Hf", "Rh", "Hf", "Rh", "Hf", "Hf", "Rh", "Rh", "Rh", "P", "Rh", "P", "P", "P", "Rh", "Rh", "Rh", "Rh", "P", "Rh", "Ga", "Ga", "Ga", "Ga", "Ga", "Hf", "P", "P", "P", "P", "P", "Ga", "Ga", "Ga", "Ga", "Ga", "P", "P", "P", "P", "P", "Ga", "Ga", "Ga", "Ga", "Ga", "P", "P", "P", "P", "P", "Ga", "Ga", "Ga", "Ga", "Ga", "P", "P", "P", "P", "P", "Ga", "Ga", "Ga", "Ga", "Ga", "P", "P", "P", "P", "P", "Ga", "Ga", "Ga", "Ga", "Ga", "P", "P", "P", "P", "P", "Ga", "Ga", "Ga", "Ga", "Ga", "P", "P", "P", "P", "P", "Ga", "Ga", "Ga", "Ga", "Ga", "P", "P", "P", "P", "P", "Ga", "Ga", "Ga", "Ga", "Ga", "P", "P", "Rh", "Rh", "Rh", "Rh", "Rh", "Rh", "Rh", "P", "P", "P", "P", "Rh", "Rh", "Hf", "Rh", "Hf", "Rh", "Hf", "Rh", "Hf", "Hf", "Rh", "Rh", "Rh", "Rh", "Rh", "Rh", "Rh", "Rh", "Rh", "Rh", "Hf", "Hf", "Hf", "Hf", "Hf", "Rh", "Rh", "Rh", "Rh", "Rh", "Rh", "Rh", "Rh", "Rh", "Rh", "Rh", "Rh", "Rh", "Rh", "Rh"], "cartesian_positions_angstrom": [[1.444, 2.937, -16.236], [2.201, 8.311, -16.222], [-6.667, 4.1, -16.224], [-1.291, 3.279, -16.217], [-3.196, 9.079, -16.184], [-0.501, 8.676, -16.195], [-3.989, 3.668, -15.978], [1.831, 5.617, -16.194], [-3.582, 6.358, -16.166], [-0.875, 5.978, -16.194], [0.269, 4.289, -14.074], [0.632, 7.083, -14.081], [-2.399, 9.651, -14.165], [-4.64, 7.938, -14.063], [-3.304, 4.108, -13.73], [-1.778, 1.204, -14.047], [-6.026, 6.2, -14.075], [3.378, 6.946, -14.047], [-1.963, 7.596, -13.424], [-5.555, 4.072, -13.495], [-3.894, 1.924, -13.59], [-1.611, 5.524, -14.104], [-0.126, 1.896, -12.732], [1.816, 5.577, -12.569], [-3.697, 7.642, -11.718], [-0.284, 7.725, -11.678], [-3.417, 11.356, -11.609], [-4.482, 3.84, -11.326], [-1.194, 4.056, -11.849], [0.009, 5.788, -10.289], [-3.841, 1.888, -10.205], [-3.8, 5.797, -10.218], [-0.05, 2.071, -10.33], [-3.8, 9.538, -10.205], [1.938, 5.779, -8.879], [-5.826, 5.833, -8.921], [-1.91, 9.605, -8.793], [-1.884, 1.903, -8.872], [-1.879, 5.786, -8.802], [-1.925, 3.832, -7.488], [-5.792, 3.888, -7.529], [1.924, 3.863, -7.505], [1.933, 7.697, -7.507], [-1.916, 7.693, -7.443], [0.023, 7.707, -6.115], [-3.867, 3.86, -6.138], [-3.865, 7.705, -6.118], [0.009, 0.002, -6.135], [0.001, 3.854, -6.125], [-3.854, 1.927, -4.769], [-3.854, 5.781, -4.769], [-3.854, 9.634, -4.769], [0.0, 1.927, -4.769], [0.0, 5.781, -4.769], [1.927, 5.781, -3.406], [-1.927, 1.927, -3.406], [-1.927, 5.781, -3.406], [-1.927, 9.634, -3.406], [-5.781, 5.781, -3.406], [1.927, 7.708, -2.044], [-1.927, 3.854, -2.044], [-1.927, 7.708, -2.044], [-5.781, 3.854, -2.044], [1.927, 3.854, -2.044], [-3.854, 7.708, -0.681], [0.0, 0.0, -0.681], [0.0, 3.854, -0.681], [0.0, 7.708, -0.681], [-3.854, 3.854, -0.681], [-3.854, 9.634, 0.681], [0.0, 1.927, 0.681], [0.0, 5.781, 0.681], [0.0, 9.634, 0.681], [-3.854, 5.781, 0.681], [-1.927, 5.781, 2.044], [-1.927, 9.634, 2.044], [-5.781, 5.781, 2.044], [1.927, 5.781, 2.044], [-1.927, 1.927, 2.044], [-1.927, 7.708, 3.406], [-5.781, 3.854, 3.406], [1.927, 3.854, 3.406], [1.927, 7.708, 3.406], [-1.927, 3.854, 3.406], [0.0, 3.854, 4.769], [0.0, 7.708, 4.769], [-3.854, 3.854, 4.769], [-3.854, 7.708, 4.769], [-3.854, 11.561, 4.769], [-0.022, 5.78, 6.141], [0.038, 9.63, 6.138], [-3.887, 5.78, 6.149], [-3.847, 9.629, 6.09], [0.006, 1.935, 6.142], [-1.92, 9.6, 7.434], [1.948, 5.79, 7.446], [-1.969, 5.783, 7.511], [-1.89, 1.925, 7.538], [-5.807, 5.8, 7.553], [-5.856, 3.787, 8.813], [2.002, 7.671, 8.863], [-1.965, 7.724, 8.855], [1.942, 3.924, 8.893], [-1.908, 3.864, 8.923], [-3.935, 3.772, 10.115], [0.028, 7.492, 10.129], [0.025, 4.439, 10.22], [-3.846, 8.01, 10.328], [-3.833, 11.179, 10.35], [-5.078, 5.621, 11.617], [0.075, 9.331, 11.787], [-0.289, 6.016, 12.111], [-3.834, 9.611, 12.243], [1.294, 3.517, 12.264], [-3.17, 6.617, 12.515], [1.898, 8.123, 12.538], [-6.846, 4.515, 12.538], [-4.008, 3.817, 12.583], [-1.833, 8.647, 12.615], [-0.664, 2.402, 12.654], [-1.894, 4.542, 12.706], [1.727, 5.7, 13.045], [-1.84, 10.171, 14.547], [-4.92, 8.024, 14.658], [-3.031, 2.062, 14.729], [0.562, 7.022, 14.737], [-5.279, 5.268, 14.753], [-0.329, 1.748, 14.825], [0.061, 4.384, 14.842], [-2.609, 4.799, 14.832], [3.286, 6.836, 14.904], [-2.203, 7.477, 14.941], [-6.788, 4.064, 16.753], [-1.482, 3.255, 16.737], [-3.784, 6.369, 16.747], [1.651, 5.579, 16.754], [-0.647, 8.68, 16.7], [-4.166, 3.646, 16.698], [1.258, 2.903, 16.725], [-1.039, 5.951, 16.754], [-3.352, 9.064, 16.741], [2.012, 8.284, 16.761], [-5.287, 5.206, 18.738], [0.091, 4.432, 18.74], [-2.213, 7.512, 18.732], [3.187, 6.751, 18.729], [-2.993, 2.122, 18.74], [-1.81, 10.202, 18.728], [-0.28, 1.743, 18.728], [-2.61, 4.809, 18.729], [-4.915, 7.901, 18.734], [0.473, 7.133, 18.733], [-6.821, 4.041, 20.701], [-1.462, 3.282, 20.738], [-3.73, 6.353, 20.741], [1.628, 5.605, 20.708], [-0.679, 8.659, 20.756], [-4.133, 3.67, 20.745], [1.256, 2.905, 20.734], [-1.072, 5.954, 20.751], [-3.361, 9.049, 20.705], [2.034, 8.289, 20.705]]}, "structure_relaxed_in_r2scan": {"lattice_angstrom": [[3.854, 7.707, 0.0], [-7.707, 3.854, 0.0], [1.302, 1.245, 38.841]], "species": ["Rh", "Rh", "Hf", "Hf", "Rh", "Hf", "Rh", "Hf", "Hf", "Rh", "Rh", "Rh", "P", "Rh", "P", "P", "P", "Rh", "Rh", "Rh", "Rh", "P", "Rh", "Ga", "Ga", "Ga", "Ga", "Ga", "Hf", "P", "P", "P", "P", "P", "Ga", "Ga", "Ga", "Ga", "Ga", "P", "P", "P", "P", "P", "Ga", "Ga", "Ga", "Ga", "Ga", "P", "P", "P", "P", "P", "Ga", "Ga", "Ga", "Ga", "Ga", "P", "P", "P", "P", "P", "Ga", "Ga", "Ga", "Ga", "Ga", "P", "P", "P", "P", "P", "Ga", "Ga", "Ga", "Ga", "Ga", "P", "P", "P", "P", "P", "Ga", "Ga", "Ga", "Ga", "Ga", "P", "P", "P", "P", "P", "Ga", "Ga", "Ga", "Ga", "Ga", "P", "P", "P", "P", "P", "Ga", "Ga", "Ga", "Ga", "Ga", "P", "P", "Rh", "Rh", "Rh", "Rh", "Rh", "Rh", "Rh", "P", "P", "P", "P", "Rh", "Rh", "Hf", "Rh", "Hf", "Rh", "Hf", "Rh", "Hf", "Hf", "Rh", "Rh", "Rh", "Rh", "Rh", "Rh", "Rh", "Rh", "Rh", "Rh", "Hf", "Hf", "Hf", "Hf", "Hf", "Rh", "Rh", "Rh", "Rh", "Rh", "Rh", "Rh", "Rh", "Rh", "Rh", "Rh", "Rh", "Rh", "Rh", "Rh"], "cartesian_positions_angstrom": [[1.5, 2.945, -16.247], [2.263, 8.291, -16.249], [-6.596, 4.093, -16.228], [-1.208, 3.267, -16.213], [-3.126, 9.053, -16.185], [-0.431, 8.697, -16.228], [-3.929, 3.668, -15.901], [1.898, 5.61, -16.216], [-3.519, 6.36, -16.204], [-0.809, 5.998, -16.18], [0.333, 4.284, -14.062], [0.692, 7.063, -14.111], [-2.348, 9.65, -14.174], [-4.599, 7.913, -14.12], [-3.231, 4.048, -13.591], [-1.708, 1.174, -14.09], [-5.962, 6.178, -14.114], [3.44, 6.934, -14.095], [-1.899, 7.547, -13.579], [-5.476, 4.058, -13.51], [-3.852, 1.882, -13.67], [-1.597, 5.419, -14.149], [-0.048, 1.826, -12.758], [1.912, 5.564, -12.581], [-3.623, 7.615, -11.798], [-0.259, 7.705, -11.738], [-3.346, 11.295, -11.656], [-4.349, 3.871, -11.309], [-1.086, 3.999, -11.817], [-0.007, 5.815, -10.279], [-3.861, 1.859, -10.217], [-3.83, 5.848, -10.194], [-0.06, 2.115, -10.331], [-3.776, 9.513, -10.228], [1.942, 5.785, -8.904], [-5.843, 5.854, -8.914], [-1.902, 9.593, -8.791], [-1.9, 1.892, -8.889], [-1.902, 5.782, -8.808], [-1.939, 3.824, -7.499], [-5.793, 3.888, -7.536], [1.91, 3.881, -7.5], [1.935, 7.692, -7.51], [-1.92, 7.687, -7.435], [0.024, 7.703, -6.119], [-3.871, 3.86, -6.144], [-3.871, 7.706, -6.122], [0.008, -0.001, -6.142], [-0.014, 3.856, -6.132], [-3.854, 1.927, -4.769], [-3.854, 5.781, -4.769], [-3.854, 9.634, -4.769], [0.0, 1.927, -4.769], [0.0, 5.781, -4.769], [1.927, 5.781, -3.406], [-1.927, 1.927, -3.406], [-1.927, 5.781, -3.406], [-1.927, 9.634, -3.406], [-5.781, 5.781, -3.406], [1.927, 7.708, -2.044], [-1.927, 3.854, -2.044], [-1.927, 7.708, -2.044], [-5.781, 3.854, -2.044], [1.927, 3.854, -2.044], [-3.854, 7.708, -0.681], [0.0, 0.0, -0.681], [0.0, 3.854, -0.681], [0.0, 7.708, -0.681], [-3.854, 3.854, -0.681], [-3.854, 9.634, 0.681], [0.0, 1.927, 0.681], [0.0, 5.781, 0.681], [0.0, 9.634, 0.681], [-3.854, 5.781, 0.681], [-1.927, 5.781, 2.044], [-1.927, 9.634, 2.044], [-5.781, 5.781, 2.044], [1.927, 5.781, 2.044], [-1.927, 1.927, 2.044], [-1.927, 7.708, 3.406], [-5.781, 3.854, 3.406], [1.927, 3.854, 3.406], [1.927, 7.708, 3.406], [-1.927, 3.854, 3.406], [0.0, 3.854, 4.769], [0.0, 7.708, 4.769], [-3.854, 3.854, 4.769], [-3.854, 7.708, 4.769], [-3.854, 11.561, 4.769], [-0.027, 5.775, 6.14], [0.034, 9.628, 6.137], [-3.879, 5.774, 6.149], [-3.837, 9.627, 6.093], [0.008, 1.927, 6.141], [-1.914, 9.587, 7.448], [1.947, 5.768, 7.432], [-1.969, 5.764, 7.525], [-1.895, 1.9, 7.526], [-5.798, 5.792, 7.541], [-5.852, 3.793, 8.828], [1.979, 7.646, 8.846], [-1.944, 7.703, 8.874], [1.942, 3.912, 8.883], [-1.889, 3.819, 8.92], [-3.912, 3.634, 10.088], [0.03, 7.38, 10.167], [0.046, 4.314, 10.27], [-3.857, 8.02, 10.302], [-3.862, 11.186, 10.322], [-5.136, 5.764, 11.813], [-0.007, 9.397, 11.713], [-0.393, 5.887, 12.143], [-3.857, 9.617, 12.227], [1.073, 3.421, 12.466], [-3.181, 6.713, 12.491], [1.76, 8.019, 12.267], [-6.918, 4.483, 12.539], [-4.071, 3.904, 12.541], [-1.85, 8.743, 12.609], [-0.898, 2.266, 12.59], [-1.908, 4.34, 12.687], [1.681, 5.685, 13.007], [-1.873, 10.275, 14.462], [-4.917, 8.099, 14.615], [-3.03, 2.16, 14.707], [0.546, 7.147, 14.639], [-5.304, 5.368, 14.738], [-0.304, 1.886, 14.755], [0.066, 4.533, 14.908], [-2.615, 4.909, 14.749], [3.254, 6.939, 14.847], [-2.206, 7.574, 14.897], [-6.802, 4.169, 16.718], [-1.491, 3.368, 16.7], [-3.784, 6.472, 16.71], [1.654, 5.698, 16.722], [-0.656, 8.792, 16.656], [-4.17, 3.744, 16.651], [1.269, 3.009, 16.72], [-1.053, 6.078, 16.733], [-3.358, 9.173, 16.686], [2.012, 8.398, 16.701], [-5.292, 5.31, 18.716], [0.084, 4.534, 18.707], [-2.21, 7.617, 18.696], [3.19, 6.853, 18.688], [-2.988, 2.232, 18.702], [-1.81, 10.314, 18.69], [-0.287, 1.842, 18.691], [-2.619, 4.923, 18.692], [-4.915, 8.016, 18.7], [0.485, 7.245, 18.692], [-6.826, 4.137, 20.666], [-1.468, 3.399, 20.712], [-3.727, 6.45, 20.722], [1.615, 5.708, 20.67], [-0.678, 8.766, 20.704], [-4.132, 3.783, 20.702], [1.252, 3.008, 20.713], [-1.076, 6.054, 20.723], [-3.366, 9.15, 20.652], [2.023, 8.395, 20.657]]}}], "notes_on_the_results": {"notes": ["in cells 1 and 2 the two interfaces together are rich in the semiconductor's anions, as the search could choose among a face's endings and add atoms; a real contact with fewer to draw on could have another barrier", "in 1 of its 2 cells the two crystals have mixed, so the interface isn't abrupt: the barrier there is that of the mixed layer found, and not of the contact's own crystal and face, and the interface energy includes the heat of that reaction, as far as this thin cell and short search let it go", "the search could add or remove atoms at the chemical potentials given, as if from a reservoir, and the interface energy includes what that gained; had the two crystals been their only source, with pure elements left over, the same cells would give 0.46 J/m², or less if those elements reacted in turn"]}, "run_times": ["structure search with the learned potential PET-MAD, 2 runs (132 to 162 atoms): 798 to 972 s each on 16 vCPUs (AMD EPYC).", "r²SCAN relaxation in our DFT code, 2 runs (132 to 162 atoms): 123 to 317 s each on 16 vCPUs (AMD EPYC).", "r²SCAN single point in our DFT code (132 atoms): 616 s on 16 vCPUs (AMD EPYC).", "r²SCAN single point in our DFT code (162 atoms): 372 s on 16 vCPUs (AMD EPYC)."]}